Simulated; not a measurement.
{"formula": "NaTaO3", "space_group": "Cmcm", "property": "Bader charges", "method": {"name": "r²SCAN, with Bader's analysis of the density", "program": "our DFT code", "known_error": "In our tests on over 100 crystals, our DFT code's and VASP's mean charges of an element differed by 0.01 e in the median, and by about 0.3 e at most, in perchlorates, where our DFT code's match a calculation with all the electrons."}, "notes": ["A Bader charge is not an oxidation state: in a salt it's usually smaller, and in an alloy it also counts how the atoms share the space.", "Our own script averages the atoms' charges, and gives any maximum of the density on a bond between two like atoms of a non-metal or metalloid to those atoms.", "The values leave out spin–orbit coupling.", "The remaining notes are on the crystal's structure and ground state.", "The gap in r²SCAN is typically 20 to 30% too narrow, by our tests.", "With spin–orbit coupling a gap in r²SCAN is usually too narrow, so it needn't be nearer the real one than the gap without."], "structure": {"cell": {"a": 7.722, "b": 7.804, "c": 7.815}, "sites": [["Na", "4c", 0, 0.0034, 0.25], ["Na", "4c", 0, 0.5114, 0.25], ["Ta", "8d", 0.25, 0.25, 0], ["O", "8e", 0.2067, 0, 0], ["O", "8f", 0, 0.2915, 0.0392], ["O", "8g", 0.2097, 0.7436, 0.25]], "relaxed_in": "r²SCAN", "starting_structure": "a calculated one from the Materials Project"}, "values": {"mean_charges_e": {"Na": 0.89, "Ta": 3.06, "O": -1.32}, "mean_basin_volumes_Å3": {"Na": 8.1, "Ta": 8.9, "O": 13.9}}, "ground_state": {"method": "r²SCAN", "program": "our DFT code", "energy_above_hull_meV_per_atom": 0, "magnetic_order": "none"}, "run_times": {"this_property": ["Our DFT code, r²SCAN single point with Bader charges (20 atoms, 150 k-points): 26 s on 4 vCPUs (AMD EPYC)."]}}